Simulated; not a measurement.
{"formula": "BaPb2MnBr8", "space_group": "P2/m", "property": "effective masses", "method": {"name": "r²SCAN+U+rVV10 without spin–orbit coupling or phonons, as the bare bands' conductivity masses, averaged over each edge's carriers at 300 K", "program": "The DFT code and BoltzTraP2 26.3.1", "known_error": "We have no test on magnets, whose masses depend strongly on the functional and the U."}, "notes": ["A carrier's mass is the harmonic mean over directions.", "The distance to the next band is the least at one k-point, among the states within 0.1 eV of the edge.", "Spin–orbit coupling on its heavy atoms can change the masses markedly.", "The moments are held in their order, which a real crystal may have lost at 300 K. Another order, even of nearly the same energy, can halve or double a heavy mass.", "These masses can depend strongly on the U, and with the same U two codes differed by a quarter in one of our tests. Real carriers in such a crystal may hop as small polarons, which are left out.", "The remaining notes are on the crystal's structure and ground state.", "In our tests on five chlorides and bromides, the gap in r²SCAN with a U was up to 1.5 eV too narrow.", "With spin–orbit coupling a gap in r²SCAN+U+rVV10 is usually too narrow, so it needn't be nearer the real one than the gap without.", "r²SCAN+U+rVV10 can choose the wrong magnetic order, or give one to a crystal that really has none."], "structure": {"cell": {"a": 6.712, "b": 8.98, "c": 6.945, "beta": 90.67}, "sites": [["Ba", "1a", 0, 0, 0], ["Pb", "2l", 0.5, 0.2679, 0.5], ["Mn", "1b", 0, 0.5, 0], ["Br", "2m", 0.2566, 0, 0.6213], ["Br", "2n", 0.2252, 0.5, 0.6696], ["Br", "4o", 0.2426, 0.2873, 0.1408]], "relaxed_in": "r²SCAN+U+rVV10 (U = 1.7 eV on Mn)", "starting_structure": "a calculated one from the Alexandria database"}, "values": {"electron_mass_mₑ": 0.79, "electron_masses_by_direction_mₑ": {"along b": 0.41, "along c": 0.95, "normal to the bc plane": 3.3}, "electron_density_of_states_mass_mₑ": 1.9, "effective_density_of_conduction_states_at_300_K_per_cm3": 6.4e+19, "distance_to_the_next_conduction_band_of_its_spin_eV": 0.08, "hole_mass_mₑ": 1.2, "hole_masses_by_direction_mₑ": {"at 13° from [101]": 0.58, "at 15° from [10−1]": 1.8, "along b": 4.6}, "hole_density_of_states_mass_mₑ": 1.5, "effective_density_of_valence_states_at_300_K_per_cm3": 4.6e+19, "distance_to_the_next_valence_band_of_its_spin_eV": 0.16}, "ground_state": {"method": "r²SCAN+U+rVV10", "program": "dft", "energy_above_hull_meV_per_atom": 83, "magnetic_order": "antiferromagnetic"}, "notes_on_the_results": {"notes": ["The magnetic cell is twice as large as the crystal's primitive cell. That folds the bands, so the next band can be the same one, brought from another wavevector."]}, "run_times": {"this_property": ["r²SCAN+U+rVV10 single point with band energies, 7 runs (24 atoms, 54 k-points, spin-polarised): from 28 s (bands at 1 k-point) to 3.2 min (bands at 320 k-points) on 16 vCPUs, summing to 11 min.", "BoltzTraP2, band interpolation and Boltzmann transport (24 atoms, 14 bands, 620 irreducible k-points): 16 s on 4 vCPUs (Intel Xeon).", "Together these used 2.9 vCPU-hours."]}}